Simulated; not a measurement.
{"formula": "Sc6Co2Si", "space_group": "Immm", "property": "orbital make-up of the electronic states", "method": {"name": "r²SCAN, with Löwdin's projections of the states", "program": "our DFT code", "known_error": "In our tests on 61 crystals, our DFT code and VASP agreed within 0.05 eV on a centre and 1 point on a share nine times in ten, but another choice of orbitals often changes a share by 10 to 60% of itself, and typically moves a centre by 0.1 eV, or by 0.3 for an early metal's d and 0.7 for a metal's p."}, "notes": ["Our DFT code projects the states on free atoms' orbitals, made orthogonal by Löwdin's method, and our own script averages over energy, so counts and shares are approximate.", "A shell's centre is the mean energy of the middle 80% of its filled states, over all its element's atoms, and its marks are the means around their 10% and 90% points. Its count includes its share of the bonds, so a formally empty shell has one too.", "Energies are from the Fermi level, and states are counted down to −12 eV, or −17 for Sc 3d and Si 3p. A shell may have gaps between its marks, so its centre is a mean and needn't be a level. Weight in a distant band can pull a mark far out, and the centre too.", "Densities of states are of both spins, and are converged to about 5%, except beside narrow peaks and in dips. Those at the Fermi level are averaged over about 0.1 eV, so beside a steep edge they take in its tail.", "The rest of the states lies in shells that aren't named, such as most elements' outer s, or in no orbital, as between the atoms. Most metals' empty p shells aren't projected on, so their neighbours' counts and shares take in part of that weight.", "The d shell of Sc is wide enough to take in part of the neighbours' states, so its weight in the filled states and at the Fermi level can be too high.", "The remaining notes are on the crystal's structure and ground state.", "r²SCAN puts the magnetic metals Cr, Fe and Co too low in energy beside many of their compounds, so one that has been made can seem unstable, most of all where that element is among its competing phases."], "values": {"filled_shells": {"Sc 3d": {"electrons_per_atom": 1.9, "centre_eV": -1.54, "lower_mark_eV": -3.3, "upper_mark_eV": -0.3}, "Co 3d": {"electrons_per_atom": 8.0, "centre_eV": -1.8, "lower_mark_eV": -2.7, "upper_mark_eV": -0.8}, "Si 3p": {"electrons_per_atom": 3.4, "centre_eV": -2.63, "lower_mark_eV": -4.1, "upper_mark_eV": -1.2}}, "states_at_the_fermi_level_per_eV_per_atom": 0.45, "mean_states_per_eV_per_atom_in_ranges_from_the_fermi_level": {"−1.5 to 0 eV": 0.98, "−0.3 to 0 eV": 0.72, "0 to 0.3 eV": 0.53, "0 to 1.5 eV": 1.17}, "shares_at_the_fermi_level_percent": {"Sc 3d": 67, "Co 3d": 12, "Si 3p": 1, "the rest": 20}, "states_at_the_fermi_level_per_eV_per_atom_of_its_element": {"Sc 3d": 0.45, "Co 3d": 0.24, "Si 3p": 0.044}}, "structure": {"cell": {"a": 8.692, "b": 8.708, "c": 9.04}, "sites": [["Sc", "8l", 0, 0.3001, 0.2386], ["Sc", "8m", 0.1922, 0, 0.1738], ["Sc", "8n", 0.2771, 0.3183, 0], ["Co", "4g", 0, 0.1626, 0], ["Co", "4i", 0, 0, 0.3798], ["Si", "2b", 0, 0.5, 0.5], ["Si", "2d", 0.5, 0, 0.5]], "relaxed_in": "r²SCAN", "starting_structure": "a calculated one from the Alexandria database"}, "ground_state": {"method": "r²SCAN", "program": "our DFT code", "energy_above_hull_meV_per_atom": 37, "magnetic_order": "none"}, "notes_on_the_results": {"notes": ["Within 1.5 eV of the Fermi level the density of states, per eV and atom and averaged over about 0.1 eV, is highest (1.78) at +1.10 eV. Within 1.5 eV of the Fermi level it is lowest (0.43) at +0.05 eV."]}, "run_times": {"this_property": ["Our DFT code, r²SCAN single point with density of states (18 atoms, 6×6×6 k-mesh, 11×11×11 k-mesh for the density of states): 80 s on 16 vCPUs (AMD EPYC)."]}}